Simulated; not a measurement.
{"formula": "Sr2MgRhO6", "space_group": "I4/m", "property": "altermagnetism and spin splitting", "method": {"name": "r²SCAN", "program": "dft", "known_error": "Its classing of a given order agreed with a second analysis for all 137 antiferromagnets in our tests, so it is as sure as the calculated order and structure."}, "notes": ["These values belong to the calculated collinear order, which may well not be the real one, and another order would have others.", "The remaining notes are on the crystal's structure and ground state.", "r²SCAN can choose the wrong magnetic order, or give one to a crystal that really has none."], "caution": "The crystal's structure or ground state is in some doubt; see the notes after the results.", "values": {"is_altermagnet": false, "largest_spin_moment_within_a_sphere_μB": 1.21, "best_other_order_less_best_altermagnet_meV_per_magnetic_atom": -2.2}, "structure": {"cell": {"a": 5.534, "c": 7.922}, "sites": [["Sr", "4d", 0, 0.5, 0.25], ["Mg", "2a", 0, 0, 0], ["Rh", "2b", 0, 0, 0.5], ["O", "4e", 0, 0, 0.2576], ["O", "8h", 0.2241, 0.2914, 0]], "relaxed_in": "r²SCAN", "starting_structure": "a calculated one from the Alexandria database"}, "ground_state": {"method": "r²SCAN", "program": "dft", "energy_above_hull_meV_per_atom": 0, "magnetic_order": "antiferromagnetic"}, "notes_on_the_results": {"notes": ["In the calculated order, spins are parallel out to 5.53 Å, and opposed in all of the Rh–Rh pairs at 5.57 Å and in none at 7.83 Å. The real crystal's pattern can be another.", "It isn't an altermagnet, since a translation takes one spin's atoms to the other's, which makes the two spins' bands the same at every k-point. Of the orders that were searched, the best altermagnet lies 2.2 meV per Rh higher. That compares the best order of each sort on the structure and k-points of the search's rougher runs, and so leaves out what each gains by relaxing. The two oppose about the same shares of the near pairs of spins, so a list of orders by those shares may show them as one.", "The remaining notes are on the crystal's structure and ground state.", "The crystal's relaxation began in space group P2_1/c with 20 atoms in the primitive cell, and ended within 0.03 Å of the higher symmetry of space group I4/m.", "Without a U, the gap in r²SCAN of a compound with moments on an open d shell can be several times too narrow.", "The ground state leaves out spin–orbit coupling, which is strong on Rh, and can change or remove the moments, and with them the order and any gap."]}}